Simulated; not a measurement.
{"formula": "Cs4CaSn3Cl12", "space_group": "Im-3m", "property": "relaxed structure and formation energy", "method": {"name": "r²SCAN+rVV10", "program": "dft"}, "notes": ["A learned potential took the relaxation's first steps, and DFT finished it. No distortion of lower symmetry was looked for, except any that an order of spins or orbitals brings, so the crystal may be unstable against one.", "The values with spin–orbit coupling rest on a further run, with no atom moved. All the others leave it out.", "The hull is built from a list of measured and predicted phases of these elements, in the same method. Most of those were relaxed by a learned potential and then loosely by DFT, which in a few left the potential's cell as it was.", "A label such as Cl1 counts that element's sites, in the structure's order.", "The formation energy is relative to bcc Cs, fcc Ca, grey Sn and Cl₂ molecules.", "Our list of phases has no other structure of this formula, so none was compared.", "The gap of a halide in r²SCAN+rVV10 is typically 25 to 35% too narrow, by our tests.", "With spin–orbit coupling a gap in r²SCAN+rVV10 is usually too narrow, so it needn't be nearer the real one than the gap without."], "caution": "Some of these results are doubtful; see the notes after them.", "values": {"formation_energy_eV_per_atom": -1.936, "energy_above_hull_meV_per_atom": 30, "cohesive_energy_eV_per_atom": 3.51, "band_gap_eV": 1.96, "density_g_per_cm3": 3.39, "volume_Å3_per_atom": 33.15, "magnetic_order": "none", "formation_energy_with_spin_orbit_eV_per_atom": -1.931, "band_gap_with_spin_orbit_eV": 1.66, "dimensions_of_bonding": 3, "is_polar": false, "nearest_neighbours_Å": {"Ca–Cl": 2.7, "Sn–Cl": 2.75, "Cs–Cl": 3.88}, "neighbours": {"Cs": "12 Cl at 3.88 Å [CsCl₁₂ cuboctahedron]", "Ca": "6 Cl at 2.70 Å [CaCl₆ octahedron]", "Sn": "6 Cl (4 at 2.75 and 2 at 2.80 Å) [SnCl₆ octahedron]", "Cl1": "2 Sn at 2.75 Å (180° apart) and 4 Cs at 3.88 Å", "Cl2": "1 Ca at 2.70 Å, 1 Sn at 2.80 Å and 4 Cs at 3.88 Å"}, "lowest_mixture_of_other_formulas": [{"formula": "CsSnCl3", "space_group": "P2_1/c", "share_of_atoms": 0.75, "formation_energy_eV_per_atom": -1.724, "structure_is_from": "the Materials Project"}, {"formula": "CsCaCl3", "space_group": "Pm-3m", "share_of_atoms": 0.25, "formation_energy_eV_per_atom": -2.691, "structure_is_from": "the Materials Project"}], "energy_above_that_mixture_meV_per_atom": 30}, "structure": {"cell": {"a": 10.986}, "sites": [["Cs", "8c", 0.25, 0.25, 0.25], ["Ca", "2a", 0, 0, 0], ["Sn", "6b", 0, 0.5, 0.5], ["Cl", "12d", 0.25, 0, 0.5], ["Cl", "12e", 0.2454, 0, 0]], "relaxed_in": "r²SCAN+rVV10", "before_relaxation": {"source": "a calculated one from the Alexandria database", "space_group": "Im-3m", "cell": {"a": 11.193}, "sites": [["Cs", "8c", 0.25, 0.25, 0.25], ["Ca", "2a", 0, 0, 0], ["Sn", "6b", 0, 0.5, 0.5], ["Cl", "12d", 0.25, 0, 0.5], ["Cl", "12e", 0.2454, 0, 0]]}}, "notes_on_the_results": {"notes": ["Through its 6 Cl, Ca shares corners with 6 Sn. Through its 6 Cl, Sn shares corners with 2 Ca and 4 Sn (Sn–Cl–Sn 180°). That count leaves out Cs.", "No moments survive from a start with parallel spins.", "Whether the band gap is direct is left open, since the calculated cell is nearly 4 copies of a smaller one, whose bands it folds together."], "on_the_method": {"known_error": "On compounds with a large volume per atom in our tests, it missed measured formation enthalpies by 0.06 eV per atom and volumes by 1.7% on average. Its competing phases and elements may have used any of our builds. Put on one zero, their energies agreed within 0.13 meV per atom in nine of ten, but about one magnetic run in fifty ended in another state."}}, "run_times": {"relaxation_and_ground_state": ["The learned potential PET-MAD, first guess at the structure, which DFT may not use (20 atoms): 10 s on 4 vCPUs (Intel Xeon).", "r²SCAN+rVV10 single point, 3 runs (20 atoms): from 11 s (2×2×2 k-mesh) to 29 s (4×4×4 k-mesh) on 4 vCPUs (Intel Xeon), summing to 56 s.", "r²SCAN+rVV10 relaxation (20 atoms, 3×3×3 k-mesh, 5 steps): 13 s on 16 vCPUs (Intel Xeon).", "r²SCAN+rVV10 single point with band energies, 2 runs (20 atoms, 3×3×3 k-mesh): 7 s (bands at 22 k-points) and 8 s (bands at 11 k-points) on 16 vCPUs (Intel Xeon).", "r²SCAN+rVV10+SOC single point with band energies, 2 runs (20 atoms, 2×2×2 k-mesh): 11 s (bands at 6 k-points) and 13 s (with a search for the band edges over many further k-points) on 16 vCPUs (Intel Xeon).", "Together these used 18 vCPU-minutes."]}}